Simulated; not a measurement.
{"formula": "Zr2Ir3In2", "space_group": "R-3m", "property": "plasma frequency and Fermi velocity", "method": {"name": "r²SCAN", "program": "The DFT code and BoltzTraP2 26.3.1", "known_error": "In our tests on 28 metals, its plasma frequencies missed the measured ones by 13% in the median and were mostly too high, most of all in the magnets Fe and FeSn, at 1.7 and 2.6 times the measured."}, "notes": ["BoltzTraP2 interpolated the bands from 396 irreducible k-points. The sums over the Fermi surface are at 300 K, without spin–orbit coupling. The plasma frequency is Drude's, unscreened. All electrons are taken to have one mean free path λ, which isn't calculated. Correlations that make electrons heavier are left out."], "values": {"plasma_frequency_eV": 3.69, "rms_fermi_velocity_1e5_m_per_s": 6.02, "resistivity_times_mean_free_path_1e-16_ohm_m2": 22.5, "lowest_plasma_frequency_eV": 3.46, "highest_plasma_frequency_eV": 4.12, "resistivity_times_mean_free_path_along_best_axis_1e-16_ohm_m2": 18.4, "resistivity_times_mean_free_path_along_worst_axis_1e-16_ohm_m2": 25.2}, "structure": {"cell": {"a": 4.611, "c": 21.779}, "sites": [["Zr", "6c", 0, 0, 0.3823], ["Ir", "3a", 0, 0, 0], ["Ir", "6c", 0, 0, 0.2571], ["In", "6c", 0, 0, 0.1299]], "relaxed_in": "r²SCAN", "starting_structure": "a calculated one from the Alexandria database"}, "ground_state": {"method": "r²SCAN", "program": "dft", "energy_above_hull_meV_per_atom": 0, "magnetic_order": "none"}, "notes_on_the_results": {"notes": ["The plasma frequency is 3.46 eV in the ab plane and 4.12 along c, with a root mean square of 3.69. On their own k-mesh, these sums have 0.27 states per eV and atom at the Fermi level.", "The resistivity times λ is 25.2 × 10⁻¹⁶ Ω m² in the ab plane and 18.4 along c, with a harmonic mean of 22.5."]}, "run_times": {"this_property": ["r²SCAN single point with band energies, 2 runs (7 atoms, 392 k-points): 13 s (bands at 58 k-points) and 19 s (bands at 168 k-points) on 4 vCPUs (AMD EPYC).", "r²SCAN single point with band energies, 3 runs (7 atoms, 392 k-points): from 9 s (bands at 396 k-points) to 12 s (bands at 320 k-points) on 16 vCPUs (AMD EPYC), summing to 32 s.", "BoltzTraP2, band interpolation and Boltzmann transport, 3 runs (7 atoms, 3 bands): from 4 s (396 irreducible k-points) to 5 s (168 irreducible k-points) on 4 vCPUs (AMD EPYC), summing to 14 s.", "Together these used 12 vCPU-minutes."]}}